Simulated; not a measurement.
{"formula": "Ca2MnO3Cl", "space_group": "P4/nmm", "property": "magnetic ground state among collinear orders", "method": {"name": "r²SCAN+U+rVV10 (U = 1.7 eV on Mn)", "program": "dft", "known_error": "On oxides and halides with a U in our tests, it told rightly whether a magnet has a net moment or is an antiferromagnet in 158 of 184, missed measured ordered moments by 0.3 μB on average, and gave an order to 10 of 11 that really have none. Its competing phases and elements may have used any of our builds. Put on one zero, their energies agreed within 0.13 meV per atom in nine of ten, but about one magnetic run in fifty ended in another state."}, "notes": ["The moments are spins alone, and a site's is that within a sphere whose radius is about 0.4 of its atom's shortest bond.", "A label such as O1 counts that element's sites, in the structure's order.", "In our tests on oxides, the gap in r²SCAN with a U missed measured ones by 0.5 eV on average, and was about as often too wide as too narrow."], "caution": "Some of these results are doubtful; see the notes after them.", "values": {"magnetic_order": "antiferromagnetic", "kind_of_order_is_decided_in_this_method": true, "net_moment_μB_per_formula_unit": 0.0, "site_moments_μB": {"Mn": [3.13, -3.13], "O1": [0.12, -0.12]}, "list_of_orders": [{"order": "spins opposed in half of the Mn–Mn pairs at 3.75 Å, half at 6.51 Å and half at 8.53 Å", "energy_meV_per_magnetic_atom": -3.3}, {"order": "the ground state's order (spins opposed in all of the Mn–Mn pairs at 3.75 Å, half at 6.51 Å and half at 8.53 Å)", "energy_meV_per_magnetic_atom": -2.3}, {"order": "parallel spins", "energy_meV_per_magnetic_atom": 0}, {"order": "spins opposed in none of the Mn–Mn pairs at 3.75 Å, none at 6.51 Å and all at 8.53 Å", "energy_meV_per_magnetic_atom": 0.1}]}, "structure": {"origin_choice": 2, "cell": {"a": 3.734, "c": 14.142}, "sites": [["Ca", "2c", 0.25, 0.25, 0.0869], ["Ca", "2c", 0.25, 0.25, 0.3376], ["Mn", "2c", 0.25, 0.25, 0.7883], ["O", "2c", 0.25, 0.25, 0.9306], ["O", "4f", 0.75, 0.25, 0.2317], ["Cl", "2c", 0.25, 0.25, 0.5781]], "relaxed_in": "r²SCAN+U+rVV10 (U = 1.7 eV on Mn)", "starting_structure": "a guess, made by putting other elements into a structure that a learned potential had relaxed, and scaling its cell"}, "ground_state": {"method": "r²SCAN+U+rVV10", "program": "dft", "energy_above_hull_meV_per_atom": 33}, "notes_on_the_results": {"notes": ["By their coarse meshes of k-points, the list's energies can be several meV off.", "Spins are opposed in all of the Mn–Mn pairs at 3.73 Å and in none at 5.28 Å. The spins form alternating (110) layers, 2.6 Å apart. The pairs that O bridges at over 140° are Mn–O–Mn at 3.73 Å (163°), all opposed.", "This is the lowest state found from six collinear starts. The list's distances and energies, per Mn, are from rougher runs with fewer k-points, on the structure relaxed from parallel spins. With the two compared states relaxed and with the full k-points, this state lies 9.1 meV per Mn below parallel spins. The order that is lowest in the list has no final run to set against this one, so the pattern of the opposed spins is in doubt. In rougher runs, whose k-points may differ, another magnetic order lies only 1.1 meV per Mn below the one that is given, and has a gap in r²SCAN+U+rVV10 that is about 0.6 eV narrower. The list leaves out further states, from +0.7 up. In the list, the states at 0 and +0.1 are metals.", "The electrons with a U may settle in several states, and this is the lowest that a search found in this cell."]}}